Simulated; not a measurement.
{"formula": "TaW3", "space_group": "Cmcm", "property": "Bader charges", "method": {"name": "r²SCAN, with Bader's analysis of the density", "program": "our DFT code", "known_error": "In our tests on over 100 crystals, our DFT code's and VASP's mean charges of an element differed by 0.01 e in the median, and by about 0.3 e at most, in perchlorates, where our DFT code's match a calculation with all the electrons."}, "notes": ["Sites are numbered by element in the order of the structure's list, and are given only where an element's atoms differ by 0.05 e or more.", "A Bader charge is not an oxidation state: in a salt it's usually smaller, and in an alloy it also counts how the atoms share the space.", "Our own script averages the atoms' charges, and gives any maximum of the density on a bond between two like atoms of a non-metal or metalloid to those atoms.", "Electrons between the atoms, as in an electride, count as an atom's unless the density has a maximum there.", "The values leave out spin–orbit coupling."], "structure": {"cell": {"a": 6.389, "b": 9.036, "c": 4.521}, "sites": [["Ta", "4c", 0, 0.1243, 0.25], ["W", "4c", 0, 0.6257, 0.25], ["W", "8g", 0.2473, 0.3749, 0.25]], "relaxed_in": "r²SCAN", "starting_structure": "a calculated one from the Alexandria database"}, "values": {"mean_charges_e": {"Ta": 0.78, "W": -0.26}, "charges_of_unlike_sites_e": {"W1": -0.09, "W2": -0.34}, "mean_basin_volumes_Å3": {"Ta": 14.1, "W": 17.1}}, "ground_state": {"method": "r²SCAN", "program": "our DFT code", "energy_above_hull_meV_per_atom": 8, "magnetic_order": "none"}, "run_times": {"this_property": ["Our DFT code, r²SCAN single point with Bader charges (8 atoms, 672 k-points): 31 s on 4 vCPUs (AMD EPYC)."]}}